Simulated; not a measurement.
{"formula": "IrAs2", "space_group": "P2_1/c", "property": "relaxed structure and ground state", "method": {"name": "B3LYP", "program": "dft", "in_general": "The crystal is relaxed with density functional theory in a plane-wave PAW code, using B3LYP, a hybrid functional that was fitted to molecules, with a fifth of exact exchange, with spin. DFT starts from a learned potential's guess (PET-MAD or PET-OMat) where that lies near the starting structure, and from the starting structure too where the guess goes far. A few collinear magnetic orders are tried wherever a moment survives, and the relaxation keeps the starting symmetry unless such an order lowers it. All this is at 0 K, for perfectly ordered crystals, without zero-point energy, spin–orbit coupling, a Hubbard U or long-range dispersion forces. Here r²SCAN relaxes each crystal first and searches its magnetic orders. B3LYP then relaxes it again on a coarser k-mesh, and its energy is corrected to the usual mesh by the change that r²SCAN shows between the two. In HSE06, where we tested it, that leaves an error of about 2 meV per atom in an insulator, and up to 20 in a metal. Where both functionals give a crystal no moments and a gap of over 0.15 eV, and r²SCAN shows that the coarser mesh displaces its structure, that is corrected in the same way."}, "structure": {"cell": {"a": 6.167, "b": 6.168, "c": 6.258, "beta": 112.69}, "sites": [["Ir", "4e", 0.2277, 0.0008, 0.2098], ["As", "4e", 0.1615, 0.1283, 0.8177], ["As", "4e", 0.3457, 0.6246, 0.1276]], "relaxed_in": "B3LYP", "starting_structure": "a measured one from the Crystallography Open Database", "before_relaxation": {"space_group": "P2_1/c", "cell": {"a": 6.055, "b": 6.072, "c": 6.159, "beta": 113.2}, "sites": [["Ir", "4e", 0.218, 0, 0.207], ["As", "4e", 0.162, 0.134, 0.818], ["As", "4e", 0.349, 0.625, 0.13]]}}, "values": {"volume_Å3_per_atom": 18.3, "density_g_per_cm3": 10.35, "formation_energy_eV_per_atom": -0.535, "band_gap_eV": 1.52, "least_direct_gap_eV": 1.69, "magnetic_order": "none"}, "measured": ["Measured at an unlisted temperature: a = 6.055 Å, b = 6.072 Å, c = 6.159 Å and β = 113.20° (Acta Chemica Scandinavica, 1971; COD 9009907). The relaxed volume is 5.5% larger. In the measured cell, the relaxed fractional coordinates put every atom within 0.06 Å of its measured place. One Ir atom's nearest Ir in the measured crystal lies at 2.86 Å, and in the relaxed one those two lie 3.02 Å apart. Either the calculation or the measurement may be at fault, since published coordinates are often much less sure than the cell."], "notes_on_the_results": {"notes": ["Relaxed IrAs₂: space group P2_1/c, 12 atoms in the primitive cell, 18.30 Å³ per atom, 10.35 g/cm³", "Neighbours: Ir has 6 As at 2.46 to 2.55 Å and 1 Ir at 3.02 Å [IrAs₆ octahedron, angles 81 to 105°]. As1 has 3 Ir (2 at 2.46 and 1 at 2.47 Å) and 1 As at 2.49 Å. As2 has 1 As at 2.49 Å and 3 Ir (2 at 2.54 and 1 at 2.55 Å).", "Formation energy: −0.535 eV per atom, from fcc Ir (space group Fm-3m) and grey As (space group R-3m).", "Magnetism: no moments. No lower state with moments came from a search in r²SCAN, or from a start with high spins in B3LYP.", "r²SCAN had relaxed the crystal to 17.64 Å³ per atom.", "Band gap (B3LYP): 1.52 eV, indirect, from a point near k = (0.4, 0.49, −0.56) to Γ. The least direct gap is 1.69 eV, at a point near k = (0.44, 0.49, −0.53). On this structure r²SCAN's gap is 0.80 eV, and its least direct gap is 1.06 eV. Here k is in the reciprocal axes of the conventional cell."]}, "run_times": {"this_calculation": ["r²SCAN single point, 5 runs (12 atoms): from 17 s (48 k-points, spin-polarised) to 65 s (192 k-points) on 4 vCPUs, summing to 2.5 min.", "r²SCAN relaxation (12 atoms, 96 k-points, 7 steps): 9 s on 16 vCPUs (AMD EPYC).", "B3LYP single point, 3 runs (12 atoms): from 27 s (40 k-points) to 39 s (40 k-points, spin-polarised) on 16 vCPUs, summing to 1.7 min.", "B3LYP single point (12 atoms, 40 k-points, spin-polarised): 2.0 min on 16 vCPUs (AMD EPYC).", "B3LYP relaxation (12 atoms, 40 k-points, 8 steps): 69 s on 16 vCPUs (AMD EPYC).", "r²SCAN single point with band energies, 5 runs (12 atoms, 5×5×5 k-mesh): from 8 s (bands at 54 k-points) to 12 s (bands at 191 k-points) on 16 vCPUs (Intel Xeon), summing to 51 s.", "r²SCAN single point with band energies (12 atoms, 5×5×5 k-mesh, bands at 35 k-points): 30 s on 4 vCPUs (Intel Xeon).", "B3LYP single point with band energies (12 atoms, 72 k-points, bands at 8 k-points): 76 s on 16 vCPUs (Intel Xeon).", "Together these used 2.1 vCPU-hours."]}}